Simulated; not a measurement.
{"material": "amorphous MgSiO₃ on Ge₇Sn", "family": "amorphous insulators on silicon, germanium and other cubic channels", "design": {"channel": "Ge7Sn", "host": "Mg", "guest": "Si", "share": 0.5, "nitrogen": 0}, "what": "one cell of amorphous MgSiO₃", "formula": "Mg24O72Si24", "method": "Quenched from the melt with the learned potential PET-MAD, which also gave the vibrations, and relaxed with its cell in r²SCAN (our DFT code). The gap with vibrations is from one snapshot, so its difference from the gap at rest is noisy. A gap is at Γ. It passes over one filled level for every 20 anions, and up to as many empty ones that are spread over fewer than ten atoms. The optical permittivity is from r²SCAN in VASP.", "check_against_measurements": {"summary": "This method failed its check, against internal photoemission from one group on 12 channels and photoemission from seven groups on silicon. Between channels, a change in the insulator's conduction edge over the channel's valence edge was 0.68 eV off (root mean square), where 0.5 was allowed and predicting no change gives 0.70. A change of insulator was 0.69 eV off for electrons, against 0.64, and 0.87 for holes, against 0.92. Without silica, both were about twice as far off as predicting no change. Against internal photoemission, the conduction edges of insulators other than silica lay 0.5 eV too low on silicon, on average, and 0.5 eV too high on germanium. Barriers for holes were 0.7 eV too high on average, and Al₂O₃'s and HfO₂'s on silicon 0.9 to 2.3 eV too high. Nine of the alloy channels weren't compared, SiGe among them. The channel's gap, which the barrier for electrons subtracts, is unchecked, as are the density, the permittivity and the bonds.", "properties": {}}, "caveats": ["By our own rule, a cell is partly crystallised if its cations' strongest Bragg peak is over half a perfect crystal's. Glassy ones have 0.15 to 0.4 of it, and some lie between.", "The hybrid's gaps of these glasses can miss those of real films by about 2 eV either way. Silica's is 9.9 eV against a measured 8.9 (Afanas'ev and Stesmans, 2000)."], "quench_ps": 14.1, "partly_crystallised": false, "density_g_cm3": 2.587, "optical_permittivity_zz": 2.39, "gap_ev": {"r2scan": 4.572, "hse06": 5.672, "dielectric_dependent_pbe0": 8.116, "dielectric_dependent_pbe0_with_vibrations": 8.041}, "cations": {"Mg": {"anions_around": 4.667, "median_bond_angstrom": 2.024}, "Si": {"anions_around": 4.0, "median_bond_angstrom": 1.63}}, "largest_force_left_ev_angstrom": 0.07, "structure_from_learned_potential": {"lattice_angstrom": [[11.569, 0.0, 0.0], [0.0, 11.569, 0.0], [0.0, 0.0, 11.569]], "sites_fractional": [["O", 0.6384, 0.8983, 0.5899], ["O", 0.6516, 0.0039, 0.3934], ["O", 0.0589, 0.3245, 0.7805], ["O", 0.5036, 0.0811, 0.5634], ["O", 0.6663, 0.3683, 0.0543], ["Mg", 0.0955, 0.7043, 0.1802], ["Mg", 0.9303, 0.3971, 0.2389], ["O", 0.4927, 0.3198, 0.2133], ["O", 0.3249, 0.2224, 0.5745], ["Si", 0.787, 0.3234, 0.0036], ["O", 0.1125, 0.7796, 0.8165], ["O", 0.8954, 0.9755, 0.0353], ["Mg", 0.5093, 0.4747, 0.5371], ["O", 0.9841, 0.6823, 0.4386], ["Mg", 0.8787, 0.4496, 0.7417], ["O", 0.7579, 0.1889, 0.9569], ["Mg", 0.2591, 0.1714, 0.7204], ["O", 0.3155, 0.9109, 0.6558], ["O", 0.5873, 0.5117, 0.3903], ["Mg", 0.6922, 0.7411, 0.5123], ["Mg", 0.5141, 0.6709, 0.3007], ["Si", 0.3748, 0.9285, 0.7796], ["Mg", 0.0096, 0.3554, 0.9733], ["Si", 0.6281, 0.1429, 0.9234], ["Mg", 0.8279, 0.0113, 0.885], ["O", 0.4912, 0.2666, 0.4282], ["O", 0.9985, 0.8324, 0.1878], ["O", 0.1714, 0.3407, 0.1663], ["Mg", 0.4263, 0.6848, 0.8355], ["O", 0.8835, 0.2662, 0.6631], ["Si", 0.9902, 0.2049, 0.7329], ["O", 0.3345, 0.6794, 0.6901], ["O", 0.3127, 0.8475, 0.8831], ["Si", 0.1734, 0.4048, 0.8093], ["O", 0.7396, 0.3621, 0.4883], ["Mg", 0.0735, 0.6192, 0.8519], ["Si", 0.8322, 0.728, 0.7626], ["O", 0.0938, 0.1382, 0.6605], ["O", 0.0632, 0.5324, 0.2066], ["O", 0.5662, 0.1129, 0.0493], ["Mg", 0.0235, 0.0782, 0.9892], ["Mg", 0.0639, 0.025, 0.537], ["Si", 0.1729, 0.8431, 0.9261], ["Si", 0.1898, 0.47, 0.223], ["O", 0.4257, 0.4358, 0.9907], ["Si", 0.2659, 0.5764, 0.6235], ["O", 0.4056, 0.6619, 0.9947], ["O", 0.3356, 0.2138, 0.0412], ["O", 0.954, 0.5152, 0.6056], ["O", 0.179, 0.7607, 0.0376], ["Si", 0.9141, 0.937, 0.1696], ["O", 0.8538, 0.3865, 0.8962], ["Si", 0.7237, 0.4733, 0.4065], ["Mg", 0.6535, 0.8867, 0.762], ["Si", 0.5079, 0.0197, 0.1379], ["O", 0.3997, 0.9614, 0.074], ["O", 0.9512, 0.1194, 0.8358], ["O", 0.6413, 0.7776, 0.3542], ["O", 0.5477, 0.2446, 0.8754], ["O", 0.1509, 0.9775, 0.9493], ["Si", 0.4511, 0.2234, 0.2996], ["Mg", 0.1928, 0.8009, 0.668], ["O", 0.1121, 0.2184, 0.9939], ["Si", 0.4096, 0.5459, 0.0739], ["O", 0.5909, 0.9187, 0.1834], ["O", 0.6924, 0.6921, 0.7815], ["O", 0.5251, 0.3175, 0.6368], ["O", 0.2874, 0.3283, 0.7977], ["O", 0.3815, 0.7691, 0.2319], ["O", 0.7106, 0.472, 0.7005], ["Si", 0.4637, 0.2158, 0.5594], ["O", 0.0994, 0.861, 0.5357], ["O", 0.5124, 0.5658, 0.168], ["O", 0.7842, 0.5913, 0.4617], ["Si", 0.1065, 0.7433, 0.4608], ["Mg", 0.3525, 0.7977, 0.0719], ["O", 0.1756, 0.6583, 0.551], ["O", 0.9238, 0.0741, 0.4567], ["Mg", 0.4931, 0.2908, 0.0448], ["O", 0.5755, 0.6397, 0.5984], ["O", 0.2849, 0.541, 0.1464], ["O", 0.1244, 0.4727, 0.9225], ["O", 0.9499, 0.2632, 0.347], ["O", 0.1802, 0.519, 0.7221], ["Mg", 0.2786, 0.3431, 0.459], ["Mg", 0.6189, 0.4399, 0.1988], ["O", 0.9122, 0.6299, 0.8169], ["Si", 0.2352, 0.086, 0.3019], ["Mg", 0.4565, 0.381, 0.8264], ["Mg", 0.4489, 0.7934, 0.6014], ["Mg", 0.698, 0.3013, 0.6466], ["O", 0.289, 0.9608, 0.3315], ["O", 0.658, 0.0285, 0.8508], ["O", 0.7999, 0.9125, 0.2473], ["Si", 0.9831, 0.1284, 0.3422], ["Mg", 0.8443, 0.2236, 0.4943], ["O", 0.2244, 0.4519, 0.3538], ["O", 0.1221, 0.102, 0.3845], ["Si", 0.672, 0.902, 0.2974], ["O", 0.392, 0.7775, 0.4478], ["O", 0.5115, 0.542, 0.7885], ["O", 0.8956, 0.3206, 0.0947], ["O", 0.1963, 0.1063, 0.1692], ["O", 0.8244, 0.8615, 0.7982], ["Mg", 0.3041, 0.0587, 0.9776], ["Si", 0.6261, 0.5804, 0.7202], ["O", 0.8454, 0.7235, 0.6171], ["O", 0.4792, 0.0956, 0.2527], ["O", 0.7141, 0.135, 0.5745], ["Si", 0.6346, 0.0296, 0.5312], ["O", 0.9652, 0.0625, 0.2216], ["O", 0.3589, 0.0617, 0.8163], ["Si", 0.9026, 0.6172, 0.535], ["Si", 0.2088, 0.2302, 0.0931], ["Si", 0.3162, 0.8208, 0.3413], ["O", 0.1825, 0.7581, 0.3422], ["O", 0.3111, 0.2038, 0.332], ["O", 0.4909, 0.8462, 0.7721], ["O", 0.3409, 0.4812, 0.5583], ["O", 0.7736, 0.453, 0.2784]]}, "structure_after_r2scan": {"lattice_angstrom": [[11.806, -0.082, 0.1], [-0.082, 11.006, 0.113], [0.1, 0.113, 11.905]], "sites_fractional": [["O", 0.6362, 0.8878, 0.5808], ["O", 0.6603, 0.0081, 0.3875], ["O", 0.0533, 0.3222, 0.7816], ["O", 0.5018, 0.0713, 0.5452], ["O", 0.6709, 0.3723, 0.0575], ["Mg", 0.0993, 0.7149, 0.1821], ["Mg", 0.9309, 0.4077, 0.2379], ["O", 0.4934, 0.3246, 0.2121], ["O", 0.3191, 0.2116, 0.5683], ["Si", 0.7897, 0.3262, 0.0087], ["O", 0.1258, 0.776, 0.8195], ["O", 0.9063, 0.9742, 0.0398], ["Mg", 0.5086, 0.4653, 0.5266], ["O", 0.9879, 0.6782, 0.443], ["Mg", 0.8697, 0.4411, 0.7436], ["O", 0.7588, 0.1838, 0.9673], ["Mg", 0.2564, 0.1434, 0.711], ["O", 0.2887, 0.9527, 0.6775], ["O", 0.5901, 0.5153, 0.3853], ["Mg", 0.6948, 0.7352, 0.5074], ["Mg", 0.5204, 0.6661, 0.2947], ["Si", 0.378, 0.9393, 0.7775], ["Mg", 0.008, 0.3588, 0.9758], ["Si", 0.6301, 0.1426, 0.9311], ["Mg", 0.8254, 0.0076, 0.8972], ["O", 0.4785, 0.2743, 0.4249], ["O", 0.0074, 0.8467, 0.2032], ["O", 0.1731, 0.3401, 0.1696], ["Mg", 0.4197, 0.6881, 0.8368], ["O", 0.8794, 0.2595, 0.6684], ["Si", 0.9869, 0.1994, 0.7332], ["O", 0.3356, 0.6844, 0.6862], ["O", 0.3243, 0.8456, 0.8788], ["Si", 0.1719, 0.3952, 0.8087], ["O", 0.7298, 0.3584, 0.4886], ["Mg", 0.066, 0.6137, 0.8324], ["Si", 0.8268, 0.7291, 0.7534], ["O", 0.0864, 0.1344, 0.6585], ["O", 0.0704, 0.5383, 0.2064], ["O", 0.5634, 0.116, 0.0542], ["Mg", 0.0343, 0.0699, 0.9751], ["Mg", 0.0591, 0.0284, 0.5331], ["Si", 0.1884, 0.8419, 0.9233], ["Si", 0.1944, 0.4738, 0.223], ["O", 0.4262, 0.4361, 0.9898], ["Si", 0.2696, 0.575, 0.6224], ["O", 0.4136, 0.6711, 0.9968], ["O", 0.3338, 0.2163, 0.0466], ["O", 0.9476, 0.507, 0.6076], ["O", 0.1875, 0.7706, 0.0428], ["Si", 0.9168, 0.9451, 0.1743], ["O", 0.8566, 0.3879, 0.9007], ["Si", 0.7222, 0.4726, 0.4033], ["Mg", 0.6525, 0.8936, 0.7535], ["Si", 0.5062, 0.0185, 0.1447], ["O", 0.4004, 0.9596, 0.0827], ["O", 0.9512, 0.111, 0.8375], ["O", 0.6411, 0.7735, 0.3552], ["O", 0.5574, 0.251, 0.8803], ["O", 0.1693, 0.9854, 0.9352], ["Si", 0.4449, 0.2271, 0.2989], ["Mg", 0.1978, 0.8093, 0.665], ["O", 0.1113, 0.2216, 0.9984], ["Si", 0.4151, 0.5477, 0.0731], ["O", 0.5923, 0.9165, 0.1862], ["O", 0.6884, 0.6918, 0.7705], ["O", 0.5184, 0.3073, 0.6294], ["O", 0.2812, 0.3123, 0.7983], ["O", 0.3858, 0.7666, 0.2501], ["O", 0.7043, 0.4607, 0.7061], ["Si", 0.4545, 0.2088, 0.5512], ["O", 0.1031, 0.8619, 0.5354], ["O", 0.5175, 0.5678, 0.1617], ["O", 0.7878, 0.5902, 0.4602], ["Si", 0.1097, 0.7389, 0.4642], ["Mg", 0.3506, 0.7914, 0.0918], ["O", 0.1757, 0.6531, 0.5541], ["O", 0.9211, 0.0747, 0.4576], ["Mg", 0.4982, 0.2934, 0.0487], ["O", 0.5763, 0.628, 0.5949], ["O", 0.2925, 0.5452, 0.146], ["O", 0.1265, 0.473, 0.9156], ["O", 0.9477, 0.2788, 0.3553], ["O", 0.1844, 0.5114, 0.7181], ["Mg", 0.2746, 0.344, 0.4572], ["Mg", 0.6254, 0.4417, 0.1979], ["O", 0.907, 0.6293, 0.8068], ["Si", 0.2262, 0.0891, 0.3001], ["Mg", 0.4457, 0.3721, 0.8316], ["Mg", 0.4671, 0.7804, 0.5968], ["Mg", 0.6855, 0.2918, 0.6461], ["O", 0.284, 0.9642, 0.3353], ["O", 0.6571, 0.0217, 0.8632], ["O", 0.7987, 0.9065, 0.2389], ["Si", 0.9778, 0.1378, 0.3457], ["Mg", 0.8438, 0.2261, 0.5026], ["O", 0.2276, 0.4584, 0.3507], ["O", 0.1148, 0.1098, 0.3804], ["Si", 0.6749, 0.9017, 0.294], ["O", 0.3787, 0.7909, 0.4663], ["O", 0.5052, 0.5411, 0.7881], ["O", 0.8945, 0.3301, 0.0974], ["O", 0.19, 0.1005, 0.1707], ["O", 0.8207, 0.8674, 0.7909], ["Mg", 0.3221, 0.0615, 0.9742], ["Si", 0.62, 0.5727, 0.7188], ["O", 0.8429, 0.725, 0.6122], ["O", 0.478, 0.0934, 0.2579], ["O", 0.7105, 0.1268, 0.5768], ["Si", 0.6332, 0.0246, 0.5214], ["O", 0.952, 0.0785, 0.2273], ["O", 0.386, 0.0744, 0.8231], ["Si", 0.9013, 0.614, 0.5356], ["Si", 0.2066, 0.2285, 0.0932], ["Si", 0.3155, 0.8206, 0.3531], ["O", 0.1852, 0.7531, 0.3482], ["O", 0.307, 0.2087, 0.3261], ["O", 0.4875, 0.8545, 0.7504], ["O", 0.3436, 0.4811, 0.5535], ["O", 0.7732, 0.4547, 0.2791]]}, "run_times": ["r²SCAN and HSE06 on the channel's crystal in our DFT code (8 atoms): 55 s on 16 vCPUs (Intel Xeon).", "melt, quench and vibrations of the glass with PET-MAD, 6 runs (120 atoms): 3,242 to 4,259 s each on 4 vCPUs (AMD EPYC).", "r²SCAN relaxation of the glass in our DFT code, 6 runs (120 atoms): 161 to 710 s each on 16 vCPUs (Intel Xeon).", "levels of the glass in our DFT code, once with HSE06 and twice with dielectric-dependent PBE0, 6 runs (120 atoms): 285 to 844 s each on 16 vCPUs (AMD EPYC, Intel Xeon).", "melt and quench of the insulator on the channel with PET-MAD, 10 runs (259 atoms): 1,016 to 1,656 s each on 16 vCPUs (AMD EPYC).", "r²SCAN relaxation of the stack in our DFT code, 10 runs (259 atoms): 258 to 448 s each on 16 vCPUs (AMD EPYC, Intel Xeon)."]}